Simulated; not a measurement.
{"material": "amorphous SiO₂/largely crystalline HfO₂ with an oxide layer of 75% Zr and 25% Pb", "family": "dipole layers between amorphous silica and largely crystalline hafnia", "design": {"dopant": "Zr", "codopant": "Pb", "share": 25}, "added_cations_1e14_per_cm2": {"Pb": 1.81, "Zr": 5.44}, "method": "Learned potentials made this structure. NEP89 quenched the two films, and PET-MAD relaxed them, and then, with every mass set to 25 u, melted the middle of the stack at 5000 K, held it at 3200 K for 4.5 ps, cooled it to 1400 K in 9 ps and then to 100 K, and relaxed it. r²SCAN at 500 eV (PAW, Γ point, dipole correction) then relaxed it for up to 12 steps, towards 0.12 eV/Å. Atoms tagged 0 stayed where the potentials put them, and those tagged 2 moved as one body. The undoped stacks' and crystalline oxides' values were calculated beforehand in the DFT code, with the same PAW files. A threshold shift is the vacuum step of a blank, which is the same stack with a layer of HfO₂, less this stack's.", "check_against_measurements": "This method missed its check: for six elements, differences between mean shifts were 0.32 V off, where 0.25 was allowed and predicting no change gives 0.44. That supports a large change's direction, and not its size. The other quantities are unchecked. No measured shift was compared for Pb. No measured shift was compared for Zr.", "limits": "There is no silicon channel, gate metal or fixed charge, and the layer was put at the interface by hand. The potentials have no explicit long-range electrostatics. PET-MAD's energies favour large dipoles more than r²SCAN's do, so it probably exaggerates differences between layers. The slab's free faces can set its gap. The melt's height is fixed by an assumed volume for each oxide, which the added thickness mostly repeats.", "note": "This is one small glass. Its step scatters from glass to glass by 0.6 to 1.2 V, depending on the layer, so only the mean of many is a prediction. A state's shares are as the DFT code divides it among the atoms, and another division would give other shares.", "zero_of_the_shifts": "The blank only adds HfO₂ to HfO₂, which should shift nothing, yet its vacuum step lies 0.26 ± 0.05 V from that of the stack with no layer, for an unknown cause. So the zero of these shifts is unsure by about that much, and those from the blank were mostly more negative than the measured ones. This layer's mean shift is negative from the blank and positive from the stack with no layer, so the calculation doesn't show which way it moves a threshold.", "threshold_shift_of_all_cells_V": {"mean": -0.246, "standard_error": 0.059, "cells": 128, "mean_from_the_stack_with_no_layer": 0.019}, "r2SCAN": {"vacuum_step_hafnia_less_silica_eV": -0.947, "slab_gap_eV": 4.27, "highest_filled_state_shares": {"O": 0.81, "Si": 0.0, "Hf": 0.03, "Zr": 0.01, "Pb": 0.14}, "lowest_empty_state_shares": {"O": 0.38, "Si": 0.0, "Hf": 0.44, "Zr": 0.13, "Pb": 0.05}, "threshold_shift_V": -0.019, "largest_force_left_eV_per_angstrom": 0.093, "dopants": {"Pb": {"effective_coordination_number": 3.49, "oxygen_bond_angstrom": 2.372, "share_of_its_oxygens_on_Si": 0.56, "share_of_its_oxygens_on_Hf": 0.44}, "Zr": {"effective_coordination_number": 4.95, "oxygen_bond_angstrom": 2.047, "share_of_its_oxygens_on_Si": 0.45, "share_of_its_oxygens_on_Hf": 0.5}}, "Si_O_Si_bridges": 40, "oxygens_on_one_Si": 16, "O_O_bonds": 0}, "HSE06_on_that_structure": {"vacuum_step_hafnia_less_silica_eV": -1.012, "slab_gap_eV": 5.172}, "structure_from_the_learned_potentials": {"cell_angstrom": [10.5, 10.5, 29.0], "elements": "O Si Si Si O O O Si O O O O O O O Si O O Si Si O O Si O O Si O O Si O Si O Si O Si O O O Si O O O O O Si Si O O O Si O O O O Si O O Si O O O O O Si O Si O Si Si Si O O O O Hf O O O Hf Hf O Hf O Hf Hf O O Hf O O O O Hf O O O O Hf Hf O O O Hf O O Hf O O O O Hf O Hf Hf O O Hf Hf Hf O O O O O O O O O Hf O O Hf Hf Hf Hf O O O O Hf O O O O Zr Zr O Zr O O O O O O Pb O O Pb Zr O O O Zr O O Zr", "tags": "0001010110010101001110110111000101111000000100001001010101111010110001011212121111122222121211121222222211212221121212112122121111212212112221111111111111111111111111", "positions_angstrom": [[7.743, 0.365, 5.384], [9.655, 6.299, 8.003], [7.18, 1.645, 6.259], [9.25, 5.421, 10.845], [1.966, 5.513, 5.586], [2.592, 4.043, 9.379], [10.245, 7.582, 7.218], [2.63, 9.465, 10.12], [1.408, 10.374, 10.72], [6.762, 8.245, 5.19], [7.498, 1.3, 7.837], [9.695, 1.134, 10.051], [8.402, 5.485, 7.352], [3.926, 1.341, 12.576], [0.429, 5.288, 7.924], [8.616, 0.342, 10.947], [3.124, 0.401, 6.61], [3.268, 7.054, 7.348], [6.356, 2.548, 15.451], [3.488, 6.542, 10.886], [7.985, 4.431, 11.099], [9.973, 4.476, 5.632], [4.649, 7.125, 13.658], [5.943, 1.735, 11.003], [5.882, 6.712, 7.177], [10.057, 6.087, 13.664], [7.47, 10.198, 9.918], [8.331, 1.377, 12.196], [1.796, 0.036, 7.48], [5.55, 1.588, 6.06], [4.544, 6.226, 7.935], [2.667, 7.943, 10.7], [3.195, 3.532, 8.027], [9.187, 6.461, 9.565], [1.629, 4.097, 10.64], [3.639, 8.356, 13.877], [10.22, 4.506, 14.062], [1.057, 1.199, 8.375], [6.973, 10.341, 8.386], [4.412, 6.795, 5.05], [4.245, 4.676, 7.553], [9.366, 8.758, 5.198], [4.045, 2.17, 8.136], [2.475, 5.332, 11.363], [7.913, 9.271, 5.779], [8.308, 4.665, 5.955], [7.144, 5.593, 5.151], [2.264, 9.379, 8.526], [4.575, 6.689, 12.083], [2.872, 6.86, 5.771], [5.365, 10.351, 8.028], [4.459, 6.37, 9.561], [7.734, 9.245, 7.427], [3.991, 10.292, 10.428], [6.051, 6.814, 5.565], [1.399, 2.475, 10.878], [7.751, 3.126, 5.929], [4.15, 2.696, 13.45], [6.933, 1.211, 16.169], [5.815, 9.896, 12.253], [1.13, 6.534, 13.735], [1.903, 3.441, 7.015], [9.399, 6.329, 12.196], [0.908, 4.65, 6.492], [9.105, 6.792, 14.761], [4.94, 0.542, 11.559], [0.64, 10.018, 6.509], [0.274, 8.526, 6.018], [4.538, 0.976, 7.178], [0.81, 1.218, 10.007], [1.712, 7.989, 5.38], [9.165, 9.576, 11.784], [6.198, 7.033, 16.51], [2.059, 5.768, 22.129], [1.866, 4.127, 18.152], [10.032, 2.273, 21.922], [8.65, 7.805, 19.722], [2.06, 9.268, 22.132], [4.762, 2.182, 19.86], [4.498, 5.718, 19.857], [3.398, 5.928, 18.12], [9.797, 5.816, 19.786], [0.593, 9.4, 14.424], [3.526, 9.267, 23.529], [6.19, 0.524, 22.427], [7.305, 2.275, 22.13], [4.777, 5.773, 21.945], [6.19, 7.522, 22.427], [3.488, 3.781, 19.464], [4.82, 0.521, 23.902], [6.23, 7.454, 13.845], [7.636, 4.024, 23.946], [10.034, 9.326, 19.788], [5.906, 4.024, 20.324], [0.711, 4.071, 20.245], [7.302, 9.274, 22.132], [3.341, 7.8, 19.68], [3.525, 2.267, 23.529], [8.782, 2.272, 23.51], [10.075, 7.523, 23.876], [7.634, 0.525, 23.945], [10.031, 5.772, 21.922], [3.524, 5.767, 23.527], [4.777, 9.273, 21.946], [10.009, 1.5, 14.865], [10.082, 2.27, 19.749], [2.377, 7.517, 23.945], [8.002, 8.902, 17.174], [2.378, 4.017, 23.945], [4.821, 7.519, 23.902], [0.946, 0.518, 22.41], [0.702, 5.796, 18.368], [1.927, 7.499, 18.189], [0.946, 4.017, 22.407], [8.02, 9.625, 14.42], [2.377, 0.517, 23.95], [7.02, 2.996, 12.127], [8.782, 5.771, 23.509], [7.31, 3.977, 18.526], [4.891, 2.23, 14.85], [10.076, 4.019, 23.878], [0.655, 7.52, 20.251], [10.073, 0.522, 23.878], [4.821, 4.021, 23.903], [5.873, 7.438, 20.222], [4.778, 2.274, 21.946], [5.896, 0.474, 20.406], [8.342, 5.79, 18.273], [4.587, 9.38, 19.862], [3.587, 0.556, 19.214], [2.06, 2.266, 22.131], [7.067, 7.452, 18.456], [0.945, 7.518, 22.407], [8.781, 9.272, 23.51], [7.197, 0.327, 17.924], [7.304, 5.773, 22.13], [8.712, 3.876, 19.957], [8.72, 2.977, 17.428], [7.636, 7.522, 23.944], [6.19, 4.023, 22.428], [10.031, 9.272, 21.922], [2.753, 3.445, 13.739], [1.024, 2.318, 18.396], [7.491, 3.022, 14.325], [1.87, 4.79, 14.948], [9.578, 10.427, 13.693], [6.234, 2.135, 18.511], [7.608, 7.947, 15.349], [6.207, 3.887, 16.445], [0.105, 4.583, 10.635], [1.73, 6.53, 16.191], [0.574, 0.537, 20.376], [4.122, 5.946, 14.691], [0.746, 9.219, 18.222], [2.122, 0.432, 17.33], [3.19, 4.072, 16.482], [2.804, 8.721, 16.763], [6.939, 8.172, 11.651], [2.003, 8.13, 14.962], [8.814, 0.513, 19.116], [5.267, 3.66, 12.758], [5.879, 9.328, 18.353], [9.45, 3.17, 15.562], [0.706, 3.871, 16.324], [5.862, 5.569, 18.417], [4.769, 5.4, 16.579]]}, "structure_after_r2SCAN": {"cell_angstrom": [10.5, 10.5, 29.0], "elements": "O Si Si Si O O O Si O O O O O O O Si O O Si Si O O Si O O Si O O Si O Si O Si O Si O O O Si O O O O O Si Si O O O Si O O O O Si O O Si O O O O O Si O Si O Si Si Si O O O O Hf O O O Hf Hf O Hf O Hf Hf O O Hf O O O O Hf O O O O Hf Hf O O O Hf O O Hf O O O O Hf O Hf Hf O O Hf Hf Hf O O O O O O O O O Hf O O Hf Hf Hf Hf O O O O Hf O O O O Zr Zr O Zr O O O O O O Pb O O Pb Zr O O O Zr O O Zr", "tags": "0001010110010101001110110111000101111000000100001001010101111010110001011212121111122222121211121222222211212221121212112122121111212212112221111111111111111111111111", "positions_angstrom": [[7.743, 0.365, 5.384], [9.655, 6.299, 8.003], [7.18, 1.645, 6.259], [9.153, 5.417, 10.826], [1.966, 5.513, 5.586], [2.563, 4.032, 9.373], [10.245, 7.582, 7.218], [2.583, 9.466, 10.119], [1.369, 10.379, 10.717], [6.762, 8.245, 5.19], [7.498, 1.3, 7.837], [9.658, 1.125, 10.054], [8.402, 5.485, 7.352], [3.725, 1.414, 12.458], [0.429, 5.288, 7.924], [8.564, 0.37, 10.958], [3.124, 0.401, 6.61], [3.268, 7.054, 7.348], [6.049, 2.513, 15.43], [3.417, 6.55, 10.856], [7.891, 4.411, 11.059], [9.973, 4.476, 5.632], [4.417, 7.159, 13.664], [5.822, 1.77, 10.969], [5.882, 6.712, 7.177], [9.814, 6.109, 13.643], [7.423, 10.216, 9.929], [8.207, 1.415, 12.17], [1.796, 0.036, 7.48], [5.55, 1.588, 6.06], [4.544, 6.226, 7.935], [2.594, 7.942, 10.669], [3.195, 3.532, 8.027], [9.152, 6.461, 9.547], [1.56, 4.113, 10.613], [3.398, 8.386, 13.847], [9.945, 4.519, 14.019], [1.057, 1.199, 8.375], [6.973, 10.341, 8.386], [4.412, 6.795, 5.05], [4.245, 4.676, 7.553], [9.366, 8.758, 5.198], [4.045, 2.17, 8.136], [2.395, 5.357, 11.321], [7.913, 9.271, 5.779], [8.308, 4.665, 5.955], [7.144, 5.593, 5.151], [2.264, 9.379, 8.526], [4.455, 6.722, 12.089], [2.872, 6.86, 5.771], [5.365, 10.351, 8.028], [4.432, 6.38, 9.56], [7.734, 9.245, 7.427], [3.955, 10.272, 10.406], [6.051, 6.814, 5.565], [1.335, 2.494, 10.845], [7.751, 3.126, 5.929], [3.934, 2.758, 13.355], [6.536, 1.155, 16.174], [5.68, 10.011, 12.344], [0.891, 6.534, 13.715], [1.903, 3.441, 7.015], [9.207, 6.359, 12.159], [0.908, 4.65, 6.492], [8.86, 6.808, 14.742], [4.816, 0.596, 11.545], [0.64, 10.018, 6.509], [0.274, 8.526, 6.018], [4.538, 0.976, 7.178], [0.771, 1.217, 10.001], [1.712, 7.989, 5.38], [9.094, 9.613, 11.82], [5.91, 6.989, 16.505], [1.622, 5.714, 22.12], [1.505, 4.09, 18.095], [9.595, 2.219, 21.913], [8.239, 7.777, 19.74], [1.623, 9.214, 22.123], [4.364, 2.136, 19.844], [4.121, 5.656, 19.848], [3.039, 5.885, 18.113], [9.43, 5.755, 19.777], [0.369, 9.393, 14.532], [3.088, 9.213, 23.52], [5.753, 0.47, 22.418], [6.868, 2.221, 22.121], [4.34, 5.719, 21.936], [5.753, 7.468, 22.418], [3.1, 3.716, 19.421], [4.383, 0.467, 23.893], [5.986, 7.496, 13.898], [7.198, 3.97, 23.937], [9.632, 9.277, 19.766], [5.497, 3.979, 20.315], [0.306, 4.03, 20.238], [6.865, 9.22, 22.123], [2.929, 7.765, 19.676], [3.088, 2.213, 23.52], [8.345, 2.218, 23.501], [9.637, 7.468, 23.868], [7.197, 0.471, 23.936], [9.594, 5.717, 21.913], [3.087, 5.713, 23.518], [4.34, 9.219, 21.937], [9.761, 1.504, 14.875], [9.71, 2.211, 19.744], [1.94, 7.463, 23.936], [7.658, 8.887, 17.22], [1.94, 3.963, 23.936], [4.384, 7.465, 23.893], [0.508, 0.463, 22.401], [0.333, 5.737, 18.348], [1.561, 7.447, 18.169], [0.508, 3.963, 22.398], [7.79, 9.581, 14.412], [1.94, 0.463, 23.941], [6.871, 3.017, 12.109], [8.345, 5.717, 23.5], [6.938, 3.936, 18.495], [4.606, 2.244, 14.764], [9.638, 3.965, 23.869], [0.239, 7.466, 20.235], [9.636, 0.468, 23.869], [4.384, 3.967, 23.894], [5.459, 7.381, 20.213], [4.341, 2.22, 21.937], [5.504, 0.42, 20.378], [7.97, 5.756, 18.295], [4.176, 9.336, 19.845], [3.196, 0.512, 19.188], [1.623, 2.212, 22.122], [6.687, 7.419, 18.478], [0.507, 7.464, 22.398], [8.344, 9.218, 23.501], [6.781, 0.29, 17.949], [6.867, 5.719, 22.121], [8.318, 3.784, 19.916], [8.338, 2.998, 17.325], [7.198, 7.468, 23.935], [5.753, 3.969, 22.419], [9.593, 9.218, 21.913], [2.528, 3.504, 13.625], [0.628, 2.295, 18.363], [7.217, 2.966, 14.321], [1.601, 4.772, 14.894], [9.371, 10.405, 13.749], [5.849, 2.107, 18.504], [7.358, 7.937, 15.402], [5.866, 3.857, 16.409], [0.029, 4.596, 10.659], [1.432, 6.488, 16.174], [0.182, 0.477, 20.356], [3.836, 5.99, 14.677], [0.344, 9.15, 18.192], [1.675, 0.38, 17.304], [2.881, 4.062, 16.429], [2.497, 8.682, 16.799], [6.761, 8.26, 11.756], [1.782, 8.103, 14.968], [8.431, 0.496, 19.089], [5.094, 3.696, 12.696], [5.482, 9.266, 18.343], [9.154, 3.179, 15.52], [0.419, 3.848, 16.268], [5.49, 5.518, 18.404], [4.454, 5.384, 16.569]]}, "run_times": ["melt and quench of 2 cells with the learned potential PET-MAD, 64 runs (166 atoms): 2,293 to 5,320 s each on 4 vCPUs (AMD EPYC, Intel Xeon).", "r²SCAN relaxation, 128 runs (166 atoms): 128 to 1,080 s each on 16 vCPUs (AMD EPYC, Intel Xeon).", "HSE06 single point, 4 runs (166 atoms): 468 to 737 s each on 16 vCPUs (AMD EPYC, Intel Xeon)."]}